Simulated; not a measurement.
{"formula": "K4Nb6O17", "space_group": "Pnma", "property": "the electronic and static permittivities, Born charges and optical vibrations at Γ", "method": {"name": "the dielectric response, starting from the crystal as relaxed in r²SCAN+D3", "program": "our DFT code", "run_in": "r²SCAN+D3", "as_run": ["Our DFT code calculated the response to a field and the vibrations at Γ by perturbation theory in r²SCAN+D3, for the relaxed crystal."], "by_quantity": ["birefringence: r²SCAN+D3, of the electrons alone, at long wavelengths; in size", "refractive index: r²SCAN+D3, of the electrons alone, at long wavelengths"], "in_general": "Perturbation theory gives the electronic permittivity and, except in most magnets, the Born charges. Where it can't take the ground state's functional, another stands in. Harmonic vibrations give the ions' part. Against measurements, r²SCAN's electronic permittivity was typically 5% off (HSE06's 2%), at worst 31% high or 66% low, and the top frequency 3%. Across 120 crystals, r²SCAN's static permittivity was typically 4% off below 20, and 21% above. Our DFT code gives the electrons' response and force constants. A repeat uses VASP. Our own scripts take slopes where runs give only forces or Berry phases, impose symmetry and sum rules, find the modes, and apply Gonze and Lee's formulas."}, "notes": ["Our DFT code calculated the response to a field and the vibrations at Γ by perturbation theory in r²SCAN+D3, for the relaxed crystal."], "caution": "Some of these results are doubtful; see the notes after them.", "structure": {"cell": {"a": 32.754, "b": 7.813, "c": 6.473}, "sites": [["K", "4c", 0.0201, 0.25, 0.2167], ["K", "4c", 0.0847, 0.25, 0.6648], ["K", "4c", 0.2172, 0.25, 0.3558], ["K", "4c", 0.2805, 0.25, 0.8522], ["Nb", "4c", 0.4052, 0.25, 0.3614], ["Nb", "4c", 0.4522, 0.25, 0.8183], ["Nb", "8d", 0.1258, 0.0068, 0.2385], ["Nb", "8d", 0.1754, 0.0022, 0.7956], ["O", "4c", 0.0049, 0.25, 0.6246], ["O", "4c", 0.1197, 0.25, 0.2144], ["O", "4c", 0.1702, 0.25, 0.7783], ["O", "4c", 0.342, 0.25, 0.2853], ["O", "4c", 0.3806, 0.25, 0.699], ["O", "4c", 0.43, 0.25, 0.1094], ["O", "4c", 0.4553, 0.25, 0.5141], ["O", "8d", 0.0675, 0.5117, 0.3101], ["O", "8d", 0.1086, 0.512, 0.9132], ["O", "8d", 0.1489, 0.0041, 0.4993], ["O", "8d", 0.1799, 0.5027, 0.0945], ["O", "8d", 0.2265, 0.5245, 0.7101]], "relaxed_in": "r²SCAN+D3", "starting_structure": "a measured one from the Crystallography Open Database"}, "values": {"electronic_permittivity": 3.78, "static_permittivity": 20.7, "refractive_index": 1.944, "birefringence": 0.189, "lowest_optical_vibration_at_Γ_in_cm⁻¹": 17, "highest_vibration_at_Γ_without_the_longitudinal_shift_in_cm⁻¹": 926, "highest_vibration_at_Γ_with_the_longitudinal_shift_in_cm⁻¹": 945}, "notes_on_the_results": {"notes": ["Electronic permittivity ε∞, with the ions held: 3.30 along a, 4.03 along b and 4.01 along c, with a mean of 3.78. Well below the gap and above the vibrations, the mean gives a refractive index of 1.944, and the birefringence is 0.189.", "Born charges in e, as means over directions, with their range over an element's sites: K +1.28 to +1.29, Nb +5.00 to +6.47, O −3.15 to −1.84.", "Static permittivity, with the ions free and the cell held: 9.06 along a, 31.6 along b and 21.5 along c, with a mean of 20.7. Of the 16.9 that the ions add to the mean, 1.93 comes from the vibration at 176 cm⁻¹ (kinetic energy 66% O and 32% Nb) and 1.40 from that at 85 cm⁻¹ (76% Nb and 19% O). The lowest vibration that adds 0.1 or more is at 71 cm⁻¹ (62% Nb, 20% O and 18% K), and adds 0.55. The polar vibrations' mean frequency, weighted by what each adds and taken over inverse squares, is 139 cm⁻¹. That leaves out those under 71 cm⁻¹, which together add only 0.05.", "Optical vibrations at Γ, without the longitudinal shift, run from 17 to 926 cm⁻¹, and number 321. The lowest one's kinetic energy is 58% Nb, 26% O and 16% K, and the highest one's 85% O and 15% Nb. With the field that a long polar wave brings, the highest frequency in any direction is 945 cm⁻¹, and that vibration's kinetic energy is 92% O.", "The lowest frequency is too near zero to tell whether the crystal would distort, since for such a vibration a real one under 20 cm⁻¹ can't be told from an imaginary one."], "on_the_method": {"caveats": ["The lowest frequency is too near zero to tell whether the crystal would distort, since for such a vibration a real one under 20 cm⁻¹ can't be told from an imaginary one."]}}, "run_times": {"this_calculation": ["Our DFT code, r²SCAN+D3 DFPT Γ-point phonons, permittivity and Born charges with their ground state (108 atoms, 12 k-points, further k-points of its own for the field's response): 90 min on 16 vCPUs (Intel Xeon)."]}}